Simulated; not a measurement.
{"material": "amorphous SiO₂/largely crystalline HfO₂ with an oxide layer of 75% Ba and 25% Pb", "family": "dipole layers between amorphous silica and largely crystalline hafnia", "design": {"dopant": "Pb", "codopant": "Ba", "share": 75}, "added_cations_1e14_per_cm2": {"Ba": 5.44, "Pb": 1.81}, "method": "Learned potentials made this structure. NEP89 quenched the two films, and PET-MAD relaxed them, and then, with every mass set to 25 u, melted the middle of the stack at 5000 K, held it at 3200 K for 4.5 ps, cooled it to 1400 K in 9 ps and then to 100 K, and relaxed it. r²SCAN at 500 eV (PAW, Γ point, dipole correction) then relaxed it for up to 12 steps, towards 0.12 eV/Å. Atoms tagged 0 stayed where the potentials put them, and those tagged 2 moved as one body. The undoped stacks' and crystalline oxides' values were calculated beforehand in the DFT code, with the same PAW files. A threshold shift is the vacuum step of a blank, which is the same stack with a layer of HfO₂, less this stack's.", "check_against_measurements": "This method missed its check: for six elements, differences between mean shifts were 0.32 V off, where 0.25 was allowed and predicting no change gives 0.44. That supports a large change's direction, and not its size. The other quantities are unchecked. No measured shift was compared for Ba. No measured shift was compared for Pb.", "limits": "There is no silicon channel, gate metal or fixed charge, and the layer was put at the interface by hand. The potentials have no explicit long-range electrostatics. PET-MAD's energies favour large dipoles more than r²SCAN's do, so it probably exaggerates differences between layers. The slab's free faces can set its gap. The melt's height is fixed by an assumed volume for each oxide, which the added thickness mostly repeats.", "note": "This is one small glass. Its step scatters from glass to glass by 0.6 to 1.2 V, depending on the layer, so only the mean of many is a prediction. A state's shares are as the DFT code divides it among the atoms, and another division would give other shares.", "zero_of_the_shifts": "The blank only adds HfO₂ to HfO₂, which should shift nothing, yet its vacuum step lies 0.26 ± 0.05 V from that of the stack with no layer, for an unknown cause. So the zero of these shifts is unsure by about that much, and those from the blank were mostly more negative than the measured ones.", "threshold_shift_of_all_cells_V": {"mean": -1.368, "standard_error": 0.085, "cells": 128, "mean_from_the_stack_with_no_layer": -1.103}, "r2SCAN": {"vacuum_step_hafnia_less_silica_eV": -1.924, "slab_gap_eV": 3.183, "highest_filled_state_shares": {"O": 0.94, "Si": 0.04, "Hf": 0.0, "Ba": 0.02, "Pb": 0.0}, "lowest_empty_state_shares": {"O": 0.4, "Si": 0.0, "Hf": 0.58, "Ba": 0.0, "Pb": 0.01}, "threshold_shift_V": 0.365, "largest_force_left_eV_per_angstrom": 3.461, "dopants": {"Ba": {"effective_coordination_number": 5.48, "oxygen_bond_angstrom": 2.697, "share_of_its_oxygens_on_Si": 0.54, "share_of_its_oxygens_on_Hf": 0.46}, "Pb": {"effective_coordination_number": 3.52, "oxygen_bond_angstrom": 2.32, "share_of_its_oxygens_on_Si": 0.33, "share_of_its_oxygens_on_Hf": 0.67}}, "Si_O_Si_bridges": 44, "oxygens_on_one_Si": 8, "O_O_bonds": 0}, "structure_from_the_learned_potentials": {"cell_angstrom": [10.5, 10.5, 30.0], "elements": "O O Si O O O O Si Si O O Si O O O Si O O Si Si Si O O Si O O O Si O O Si Si O O O O O Si Si O O O Si Si O O Si O O Si O O O O O O O O O Si O Si Si O O O O Si Si O O Si O Hf O Hf O Hf Hf O O Hf Hf O O O O Hf O O O O O O O Hf O Hf O Hf O Hf O O Hf O O Hf O O O Hf O Hf O O O O O Hf O O O Hf O O O O Hf Hf O Hf Hf Hf O O O Hf O O O O O Hf Ba O O Ba O Ba O O Pb Ba Pb O Ba Ba O O", "tags": "0111010001010011100100100000110011000100101011101110101000011010111101111122111211212222112221121111121221112222222211111211121212211212222112221111111111111111", "positions_angstrom": [[2.293, 9.936, 7.315], [7.814, 0.583, 10.203], [5.535, 7.601, 12.129], [2.682, 5.276, 10.987], [10.026, 10.475, 7.52], [9.111, 7.834, 11.804], [7.614, 9.796, 6.211], [3.198, 8.731, 6.721], [0.568, 2.601, 8.788], [2.9, 8.88, 14.377], [9.346, 1.275, 5.423], [2.733, 8.283, 12.898], [1.461, 1.271, 8.796], [9.196, 4.045, 5.555], [4.441, 1.671, 12.789], [6.659, 5.892, 9.912], [8.577, 7.798, 14.39], [6.15, 9.936, 8.367], [1.002, 10.329, 8.214], [8.714, 1.149, 13.598], [3.392, 6.002, 7.597], [3.493, 7.612, 7.873], [7.273, 1.457, 14.262], [0.441, 7.893, 5.92], [5.853, 1.203, 6.405], [0.282, 7.858, 7.562], [1.754, 5.787, 7.663], [6.083, 5.442, 6.862], [6.66, 8.744, 12.662], [5.123, 0.465, 10.63], [0.398, 6.431, 8.372], [9.341, 2.633, 6.344], [8.301, 5.902, 10.306], [3.743, 2.841, 10.508], [2.081, 8.043, 5.648], [0.166, 2.857, 7.246], [4.703, 9.292, 6.239], [3.016, 4.148, 9.86], [6.062, 10.117, 6.75], [10.09, 9.16, 5.339], [1.988, 4.149, 13.278], [6.029, 2.026, 8.866], [1.701, 5.372, 12.323], [9.2, 10.286, 6.115], [1.12, 9.424, 9.571], [1.503, 3.746, 9.386], [1.269, 10.14, 11.008], [9.614, 5.577, 7.777], [10.365, 0.405, 11.208], [3.936, 1.41, 11.265], [9.73, 2.433, 9.717], [6.267, 6.156, 8.305], [5.455, 6.468, 13.244], [4.55, 5.86, 6.396], [2.54, 0.608, 11.225], [10.116, 6.56, 5.408], [7.469, 5.895, 6.089], [5.995, 3.833, 6.866], [8.076, 2.392, 7.324], [6.309, 0.58, 9.535], [4.112, 8.431, 12.048], [9.087, 5.544, 6.2], [9.134, 1.368, 10.775], [3.85, 4.76, 8.566], [1.448, 9.023, 12.181], [6.085, 4.58, 10.566], [6.03, 7.23, 10.646], [9.618, 6.476, 11.047], [6.465, 2.39, 7.348], [8.735, 2.045, 12.213], [0.255, 6.757, 9.91], [8.26, 8.521, 13.012], [6.685, 2.01, 20.57], [7.999, 0.51, 20.594], [4.564, 0.531, 22.651], [8.056, 1.793, 24.23], [6.114, 8.268, 16.942], [1.003, 5.532, 20.582], [2.751, 3.212, 19.069], [6.302, 2.944, 24.659], [1.412, 4.839, 18.697], [6.331, 8.682, 18.793], [9.802, 4.379, 23.128], [4.501, 2.061, 18.961], [4.563, 5.781, 22.646], [9.809, 0.503, 24.604], [1.052, 0.536, 22.647], [4.558, 7.041, 24.228], [2.797, 4.436, 20.948], [9.75, 4.509, 20.942], [9.811, 8.194, 24.657], [8.059, 8.509, 22.844], [4.561, 8.508, 22.839], [2.576, 7.618, 17.575], [7.403, 3.712, 18.349], [4.557, 1.793, 24.23], [6.243, 9.88, 20.894], [4.508, 5.747, 20.502], [5.892, 4.843, 16.033], [5.426, 3.602, 17.421], [1.237, 1.943, 18.619], [1.053, 1.794, 24.229], [2.638, 6.911, 20.514], [1.053, 3.26, 22.838], [1.055, 7.044, 24.224], [4.473, 9.938, 18.868], [3.339, 3.183, 17.0], [0.924, 6.551, 17.605], [6.312, 0.503, 24.602], [4.556, 3.255, 22.836], [2.805, 5.751, 24.59], [9.809, 9.631, 23.131], [8.052, 5.787, 22.647], [2.804, 4.374, 23.125], [8.053, 3.26, 22.84], [1.047, 5.784, 22.644], [4.384, 4.742, 18.813], [3.01, 9.812, 21.016], [6.298, 4.7, 20.962], [9.594, 8.637, 19.118], [8.033, 10.123, 18.728], [2.806, 8.191, 24.656], [2.691, 1.794, 20.676], [4.531, 0.753, 20.524], [0.32, 5.653, 16.044], [6.306, 5.751, 24.603], [1.141, 9.653, 19.151], [6.306, 8.193, 24.661], [2.962, 8.541, 19.415], [6.312, 9.626, 23.133], [8.064, 0.536, 22.649], [0.924, 0.84, 20.273], [7.896, 3.63, 20.263], [6.304, 4.378, 23.13], [10.112, 8.158, 17.246], [9.804, 2.945, 24.657], [2.806, 0.502, 24.598], [8.057, 7.041, 24.232], [2.805, 2.943, 24.655], [7.933, 7.526, 19.079], [9.734, 9.812, 20.914], [1.058, 8.511, 22.834], [9.802, 5.752, 24.6], [2.809, 9.627, 23.13], [5.872, 3.939, 12.862], [8.817, 10.054, 13.2], [4.936, 7.488, 19.638], [1.203, 3.361, 15.369], [2.217, 6.752, 13.076], [4.303, 6.892, 15.633], [5.777, 1.769, 16.58], [0.055, 5.559, 12.041], [3.829, 0.847, 17.017], [7.999, 6.412, 16.399], [5.445, 0.141, 14.06], [9.863, 1.39, 14.712], [0.332, 9.123, 14.906], [8.24, 1.537, 16.893], [0.118, 6.963, 19.528], [9.398, 1.904, 20.165]]}, "structure_after_r2SCAN": {"cell_angstrom": [10.5, 10.5, 30.0], "elements": "O O Si O O O O Si Si O O Si O O O Si O O Si Si Si O O Si O O O Si O O Si Si O O O O O Si Si O O O Si Si O O Si O O Si O O O O O O O O O Si O Si Si O O O O Si Si O O Si O Hf O Hf O Hf Hf O O Hf Hf O O O O Hf O O O O O O O Hf O Hf O Hf O Hf O O Hf O O Hf O O O Hf O Hf O O O O O Hf O O O Hf O O O O Hf Hf O Hf Hf Hf O O O Hf O O O O O Hf Ba O O Ba O Ba O O Pb Ba Pb O Ba Ba O O", "tags": "0111010001010011100100100000110011000100101011101110101000011010111101111122111211212222112221121111121221112222222211111211121212211212222112221111111111111111", "positions_angstrom": [[2.293, 9.936, 7.315], [7.806, 0.64, 10.214], [5.366, 7.64, 12.118], [2.733, 5.276, 10.941], [10.026, 10.475, 7.52], [9.157, 7.803, 11.761], [7.614, 9.796, 6.211], [3.198, 8.731, 6.721], [0.568, 2.601, 8.788], [2.608, 8.851, 14.451], [9.346, 1.275, 5.423], [2.561, 8.39, 12.917], [1.461, 1.271, 8.796], [9.196, 4.045, 5.555], [4.179, 1.529, 12.796], [6.542, 5.809, 9.943], [8.352, 7.852, 14.241], [6.15, 9.936, 8.367], [1.002, 10.329, 8.214], [8.453, 1.086, 13.573], [3.392, 6.002, 7.597], [3.493, 7.612, 7.873], [7.023, 1.47, 14.208], [0.441, 7.893, 5.92], [5.853, 1.203, 6.405], [0.282, 7.858, 7.562], [1.754, 5.787, 7.663], [6.083, 5.442, 6.862], [6.598, 8.688, 12.393], [5.126, 0.452, 10.624], [0.398, 6.431, 8.372], [9.341, 2.633, 6.344], [8.192, 5.88, 10.363], [3.692, 2.793, 10.53], [2.081, 8.043, 5.648], [0.166, 2.857, 7.246], [4.703, 9.292, 6.239], [3.027, 4.111, 9.825], [6.062, 10.117, 6.75], [10.09, 9.16, 5.339], [2.198, 4.341, 13.275], [6.029, 2.026, 8.866], [1.704, 5.425, 12.223], [9.2, 10.286, 6.115], [1.029, 9.398, 9.549], [1.51, 3.742, 9.385], [1.173, 10.143, 10.968], [9.614, 5.577, 7.777], [10.339, 0.491, 11.179], [3.878, 1.308, 11.234], [9.734, 2.501, 9.739], [6.267, 6.156, 8.305], [5.25, 6.607, 13.351], [4.55, 5.86, 6.396], [2.502, 0.528, 11.064], [10.116, 6.56, 5.408], [7.469, 5.895, 6.089], [5.995, 3.833, 6.866], [8.076, 2.392, 7.324], [6.314, 0.589, 9.536], [3.963, 8.528, 12.1], [9.087, 5.544, 6.2], [9.099, 1.449, 10.802], [3.85, 4.76, 8.566], [1.297, 9.118, 12.203], [5.988, 4.478, 10.56], [5.73, 7.059, 10.657], [9.56, 6.409, 11.031], [6.465, 2.39, 7.348], [8.747, 2.085, 12.284], [0.222, 6.688, 9.916], [8.156, 8.538, 12.822], [5.318, 1.457, 20.279], [6.823, 0.061, 20.192], [3.361, 0.074, 22.257], [6.853, 1.336, 23.836], [5.14, 7.811, 16.625], [-0.186, 5.015, 20.198], [1.595, 2.703, 18.636], [5.099, 2.487, 24.264], [0.22, 4.292, 18.325], [5.23, 8.211, 18.479], [8.599, 3.921, 22.733], [3.418, 1.604, 18.462], [3.36, 5.324, 22.251], [8.606, 0.045, 24.21], [-0.151, 0.079, 22.252], [3.355, 6.583, 23.833], [1.625, 3.962, 20.55], [8.536, 4.051, 20.574], [8.608, 7.736, 24.263], [6.856, 8.052, 22.449], [3.358, 8.05, 22.444], [1.358, 7.119, 17.147], [6.196, 3.247, 18.05], [3.354, 1.336, 23.836], [5.091, 9.368, 20.524], [3.314, 5.235, 20.087], [4.861, 4.372, 15.649], [4.36, 3.117, 17.012], [0.056, 1.351, 18.436], [-0.15, 1.336, 23.834], [1.462, 6.433, 20.106], [-0.15, 2.803, 22.443], [-0.148, 6.587, 23.829], [3.35, 9.47, 18.537], [2.169, 2.687, 16.586], [-0.292, 6.001, 17.235], [5.109, 0.045, 24.207], [3.352, 2.798, 22.441], [1.602, 5.294, 24.195], [8.606, 9.173, 22.736], [6.848, 5.329, 22.252], [1.601, 3.917, 22.73], [6.85, 2.802, 22.445], [-0.156, 5.327, 22.249], [3.219, 4.257, 18.376], [1.596, 9.427, 20.553], [5.04, 4.199, 20.61], [8.432, 8.138, 18.771], [6.932, 9.662, 18.349], [1.603, 7.734, 24.261], [1.748, 1.369, 20.312], [3.556, 0.408, 20.091], [-0.85, 5.085, 15.674], [5.103, 5.294, 24.209], [0.043, 9.078, 18.625], [5.103, 7.735, 24.266], [1.854, 8.021, 18.99], [5.108, 9.169, 22.738], [6.861, 0.078, 22.254], [0.152, 0.067, 20.037], [6.681, 3.147, 19.944], [5.101, 3.92, 22.735], [8.933, 7.596, 16.923], [8.6, 2.488, 24.263], [1.603, 0.044, 24.203], [6.854, 6.584, 23.837], [1.602, 2.485, 24.261], [6.783, 7.088, 18.964], [8.657, 9.45, 20.51], [-0.145, 8.053, 22.439], [8.599, 5.295, 24.205], [1.606, 9.169, 22.736], [4.979, 4.042, 12.83], [8.606, 10.089, 12.974], [3.757, 6.979, 19.201], [0.483, 3.246, 14.571], [2.05, 6.839, 12.945], [3.358, 6.449, 15.47], [4.741, 1.309, 16.08], [0.041, 5.427, 11.998], [2.788, 0.362, 16.553], [6.996, 6.249, 15.562], [5.248, 0.087, 14.162], [9.523, 1.143, 14.789], [-0.075, 8.998, 15.175], [7.858, 1.456, 16.935], [-1.05, 6.45, 19.181], [7.884, 1.615, 19.655]]}, "run_times": ["melt and quench of 2 cells with the learned potential PET-MAD, 64 runs (160 atoms): 2,989 to 5,808 s each on 4 vCPUs (AMD EPYC, Intel Xeon).", "r²SCAN relaxation, 128 runs (160 atoms): 133 to 1,210 s each on 16 vCPUs (AMD EPYC, Intel Xeon).", "HSE06 single point, 4 runs (160 atoms): 426 to 1,100 s each on 16 vCPUs (AMD EPYC, Intel Xeon)."]}